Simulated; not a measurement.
{"formula": "Pd7Bi2SbAs2", "space_group": "I4/mmm", "property": "optical response and colour of a metal", "method": {"name": "r²SCAN", "program": "dft", "known_error": "In our tests on 21 metals, its reflectance near 633 nm missed the measured one by 4 percentage points in the median, but by 19 to 28 in copper, TiN and AuAl₂, and in an earlier test by 38 in VN."}, "notes": ["The spectrum is that of independent particles, without local fields or spin–orbit coupling. The free electrons' damping isn't calculated, but taken as 0.1 eV. The transitions between bands are smeared by 0.1 eV, and their lifetimes, which would smooth peaks and dips, are left out.", "A reflectance is a flat surface's at normal incidence, and the colour is that of its mirror reflection in daylight. They and ε are means over polarisations. The film is free-standing and has that mean ε, and the sunlight is AM1.5G. The sphere is far smaller than the wavelength, and a value for a range is a mean over photon energy.", "The lowest plasmon is taken as the first energy at which ε₁ rises through zero with an ε₂ under 2, or under 5 if that zero is sharp. The strongest peak of energy loss can lie far higher. Over 8 eV ε₁ often grazes zero, so the plasmon can be many eV wide, and another zero could have counted. Its energy hasn't been tested against measurement."], "caution": "The crystal's structure or ground state is in some doubt; see the notes after the results.", "values": {"unscreened_plasma_energy_of_free_electrons_eV": 4.57, "least_unscreened_plasma_energy_over_polarisations_eV": 1.8, "polarisation_of_plasmon_and_onset": "across c", "lowest_plasmon_eV": 14.32, "interband_onset_eV": null, "reflectance_percent": {"450 nm": 64, "550 nm": 66, "633 nm": 68, "650 nm": 67}, "permittivity_at_633_nm": {"ε1": -12, "ε2": 24}, "interband_ε2": {"0.5 eV": 62, "0.75 eV": 47, "1 eV": 42, "1.25 eV": 47, "1.5 eV": 32, "2 eV": 22, "3 eV": 8.1, "5 eV": 5.7}, "plasmonic_quality_−ε1/ε2_at_633_nm": 0.52, "colour_CIELAB": {"L*": 85, "a*": -1, "b*": 3, "C*": 3}, "sunlight_absorbed_by_an_opaque_piece_percent": 32, "daylight_through_a_10_nm_film_percent": 21, "width_of_hyperbolic_range_eV": 0.16, "absorption_of_a_small_sphere_in_water_um2_per_um3": {"400 to 700 nm": 18, "700 to 1350 nm": 3.8}, "mean_interband_ε2_from_800_to_2500_nm": 44}, "structure": {"cell": {"a": 3.98, "c": 30.326}, "sites": [["Pd", "2a", 0, 0, 0], ["Pd", "4e", 0, 0, 0.196], ["Pd", "8g", 0, 0.5, 0.0685], ["Bi", "4e", 0, 0, 0.2881], ["Sb", "2b", 0, 0, 0.5], ["As", "4e", 0, 0, 0.1161]], "relaxed_in": "r²SCAN", "starting_structure": "a calculated one from the Alexandria database"}, "ground_state": {"method": "r²SCAN", "program": "dft", "energy_above_hull_meV_per_atom": 45, "magnetic_order": "none"}, "notes_on_the_results": {"notes": ["The free electrons' plasma energy is 4.57 eV (5.5 across c and 1.8 along c). The plasmon is given for light polarised across c, where the crystal conducts best. That polarisation's ε₁ first rises through zero at 7.37 eV, but with an ε₂ of 2.7 that is too damped to count as a plasmon. With such a loss a zero counts only if its width is under a fifth of its energy, and this one's width is 2.99 eV. The lowest zero that is sharp, or has little loss, is the plasmon at 14.32 eV.", "For light polarised across c, the ε₂ of the transitions between bands is already over 1 at 0.3 eV, the lowest energy that is looked at, so no onset is given. A clear window, in which it stays under 1 just above the plasmon, is looked for only where the plasmon lies under 5 eV.", "At 633 nm, depending on the polarisation, it reflects 69% across c and 65% along c, a contrast of 4 points.", "The absorption of a small sphere of it in water has no strong, clear peak between 0.5 and 5 eV, but rises to 84 μm² per μm³ by 5 eV. The sphere's plasmon needs ε₁ near −3.5 and a small ε₂.", "From 0.43 eV to 0.59 eV the crystal is hyperbolic: ε₁ is negative for one polarisation and positive for another, and in both larger in size than ε₂. The loss matters least at 0.52 eV, where ε is −106 + 89i across c and 52 + 43i along c. Its lower end is set by the positive ε₁, and just beyond it ε is 38 + 38i along c. Its upper end is set by the positive ε₁, and just beyond it ε is 53 + 54i along c.", "The remaining notes are on the crystal's structure and ground state.", "The crystal's relaxation moved far from the starting structure.", "The crystal's relaxation began in space group C2/m with 12 atoms in the primitive cell, and ended within 0.03 Å of the higher symmetry of space group I4/mmm."]}, "run_times": {"this_property": ["r²SCAN single point with independent-particle optics (12 atoms, 288 k-points, 144-point k-mesh for the optics, 210 bands, k·p interpolation between the k-points): 2.0 min on 16 vCPUs (Intel Xeon)."]}}